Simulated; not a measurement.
{"formula": "Pb2YSbO6", "space_group": "C2/c", "property": "elastic stiffness", "method": {"name": "r²SCAN, from the stresses under strains of about 1% with the atoms relaxed, at 0 K", "program": "dft", "known_error": "In our tests of r²SCAN on semiconductors and insulators without moments, the bulk modulus was typically 6% from the measured one (167 crystals), and the shear modulus 4%, mostly too high (57)."}, "notes": ["The constants are the independent ones, in Voigt's notation, with x along a and y in the plane of a and b.", "The first three moduli are a polycrystal's, as Hill's means of Reuss's and Voigt's bounds, and they give the sound speeds and the Debye temperature. The hydrostatic bulk modulus is a single crystal's, in the limit of zero pressure. The minimum conductivity is Cahill's estimate of what vibrations alone would carry in the same solid fully disordered, at high temperature, and isn't the crystal's.", "An elastically stable crystal can still have unstable vibrations.", "The values leave out spin–orbit coupling.", "The remaining notes are on the crystal's structure and ground state.", "The gap in r²SCAN is typically 20 to 30% too narrow, by our tests.", "With spin–orbit coupling a gap in r²SCAN is usually too narrow, so it needn't be nearer the real one than the gap without."], "structure": {"cell": {"a": 10.228, "b": 5.858, "c": 10.189, "beta": 108.61}, "sites": [["Pb", "8f", 0.1325, 0.2134, 0.6274], ["Y", "4e", 0, 0.2531, 0.25], ["Sb", "4c", 0.25, 0.25, 0], ["O", "8f", 0.1006, 0.204, 0.085], ["O", "8f", 0.149, 0.0363, 0.85], ["O", "8f", 0.157, 0.4853, 0.3844]], "relaxed_in": "r²SCAN", "starting_structure": "a measured one from the Crystallography Open Database"}, "values": {"bulk_modulus_GPa": 118, "shear_modulus_GPa": 57.5, "young_modulus_GPa": 148, "poisson_ratio": 0.29, "elastically_stable": true, "elastic_constants_GPa": {"C11": 181, "C12": 59.3, "C13": 106, "C22": 165, "C23": 97.1, "C33": 225, "C44": 71.4, "C55": 65.8, "C66": 57.7, "C15": -8.9, "C25": 18.7, "C35": 5.7, "C46": 11.6}, "density_g_per_cm3": 8.28, "hydrostatic_bulk_modulus_GPa": 114, "bulk_modulus_bounds_GPa": [114, 122], "shear_modulus_bounds_GPa": [55.5, 59.6], "universal_anisotropy_index": 0.44, "bulk_over_shear_modulus": 2.05, "young_moduli_along_x_y_z_GPa": [127, 117, 137], "linear_compressibilities_along_x_y_z_per_TPa": [3.51, 4.33, 0.95], "longitudinal_sound_speed_km_per_s": 4.85, "transverse_sound_speed_km_per_s": 2.64, "mean_sound_speed_km_per_s": 2.94, "debye_temperature_K": 359, "minimum_lattice_thermal_conductivity_W_per_m_K": 0.95}, "ground_state": {"method": "r²SCAN", "program": "dft", "energy_above_hull_meV_per_atom": 12, "magnetic_order": "none"}, "run_times": {"this_property": ["r²SCAN relaxation in a fixed cell for the elastic constants, 6 runs (20 atoms, 64 k-points): from 17 s to 2.0 min (both of those: 6 steps) on 16 vCPUs, summing to 3.5 min.", "r²SCAN relaxation in a fixed cell for the elastic constants, 3 runs (20 atoms, 64 k-points): from 22 s (1 step) to 78 s (6 steps) on 4 vCPUs, summing to 2.2 min.", "Together these used 65 vCPU-minutes."]}}